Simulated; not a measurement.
{"formula": "CrB2O4", "space_group": "C2/c", "property": "phonon spectrum", "method": {"name": "harmonic phonons by finite displacements in r²SCAN+U", "program": "Our DFT code for the forces and phonopy 4.13 for the interpolation, with our own scripts for the force constants and sums", "known_error": "In our tests of r²SCAN, 11 of 136 crystals with a measured structure had an imaginary mode, and in 7 crystals whose lowest mode was at 20i to 73i cm⁻¹, VASP's lay within 9 cm⁻¹ of it."}, "notes": ["The force constants are from frozen waves at 6 distinct wavevectors, on a superlattice that is at least 8 Å across.", "The LO–TO splitting is from Born charges and ε∞ found by perturbation theory in our DFT code with PBEsol+U, on the crystal as relaxed in PBEsol+U, with a U of 2.8 eV on Cr, so the longitudinal modes and the highest frequency are less sure than the rest.", "The optical frequencies at Γ are without the shift of the longitudinal modes.", "The zone's boundary is listed only where a wave doubles the cell.", "The dispersion's lines are in the reciprocal axes of the conventional cell, and run from Γ up to the wave that doubles the primitive cell. A point with * is interpolated, which is least sure for the lowest branches, and can make a real mode imaginary. At ζ = 0 the longitudinal modes have their shift for that direction. On a superlattice under 10 Å across, a low mode with * can be off by half or more, as one was in our test of HfVGe.", "A negative frequency is an imaginary one.", "Wavevectors q are in the reciprocal axes of the conventional cell.", "The remaining notes are on the crystal's structure and ground state.", "In our tests on oxides, the gap in r²SCAN with a U missed measured ones by 0.5 eV on average, and was about as often too wide as too narrow.", "r²SCAN+U can choose the wrong magnetic order, or give one to a crystal that really has none."], "caution": "Some of these results are doubtful; see the notes after them.", "structure": {"cell": {"a": 9.402, "b": 5.83, "c": 4.415, "beta": 105.65}, "sites": [["Cr", "4e", 0, 0.1679, 0.25], ["B", "8f", 0.1914, 0.3931, 0.8858], ["O", "8f", 0.1447, 0.1614, 0.9822], ["O", "8f", 0.1461, 0.4194, 0.5503]], "relaxed_in": "r²SCAN+U (U = 1 eV on Cr)", "starting_structure": "a calculated one from the Open Quantum Materials Database"}, "values": {"has_imaginary_modes": true, "most_imaginary_frequency_cm-1": -159, "most_imaginary_at": "q = (1, 0, 0)", "highest_frequency_cm-1": 1236, "optical_frequencies_at_gamma_cm-1": [174, 183, 211, 229, 240, 262, 273, 329, 336, 348, 399, 418, 428, 445, 476, 524, 531, 586, 589, 621, 635, 639, 689, 703, 726, 769, 800, 841, 857, 925, 927, 930, 999, 1004, 1031, 1087, 1103, 1110, 1141], "highest_longitudinal_frequency_at_gamma_cm-1": 1230, "frequencies_at_zone_boundary_cm-1": {"q = (1, 0, 0)": [-159, 151, 166, 173, 178, 215, 228, 241, 275, 279, 305, 326, 345, 368, 433, 447, 456, 504, 538, 542, 572, 602, 612, 654, 654, 674, 685, 739, 750, 811, 854, 869, 870, 969, 993, 996, 1031, 1053, 1087, 1111, 1132, 1162], "q = (1/2, 1/2, 0)": [106, 141, 165, 168, 182, 204, 214, 225, 270, 271, 293, 309, 351, 358, 475, 484, 496, 506, 534, 546, 569, 570, 600, 605, 628, 632, 745, 752, 806, 812, 841, 855, 926, 958, 960, 1000, 1025, 1042, 1097, 1103, 1122, 1202], "q = (1/2, 1/2, 1/2)": [118, 156, 162, 187, 187, 216, 236, 252, 268, 280, 320, 333, 420, 444, 446, 461, 474, 498, 501, 510, 592, 601, 634, 643, 644, 647, 677, 684, 740, 752, 820, 829, 866, 891, 949, 982, 1084, 1092, 1137, 1161, 1164, 1203], "q = (1, 0, 1/2)": [141, 141, 187, 187, 199, 199, 237, 237, 264, 264, 345, 345, 427, 427, 432, 432, 484, 484, 526, 526, 582, 582, 596, 596, 656, 656, 719, 719, 742, 742, 826, 826, 907, 907, 936, 936, 1087, 1087, 1145, 1145, 1190, 1190], "q = (0, 0, 1/2)": [155, 155, 168, 168, 202, 202, 230, 230, 267, 267, 322, 322, 406, 406, 424, 424, 491, 491, 548, 548, 585, 585, 594, 594, 646, 646, 722, 722, 750, 750, 833, 833, 897, 897, 935, 935, 1087, 1087, 1125, 1125, 1218, 1218]}, "dispersion_cm-1": {"(ζ, 0, 0)": {"ζ = 0": [0, 0, 0, 174, 183, 211, 240, 247, 273, 291, 329, 336, 352, 399, 418, 428, 445, 511, 524, 531, 586, 589, 621, 635, 639, 689, 703, 733, 769, 800, 841, 857, 927, 927, 999, 1004, 1029, 1087, 1103, 1110, 1112, 1141], "ζ = 1/2*": [-107, 92, 149, 173, 187, 190, 230, 237, 260, 296, 309, 352, 353, 380, 420, 439, 448, 504, 529, 539, 579, 595, 617, 645, 645, 682, 694, 736, 759, 807, 849, 855, 904, 944, 998, 1000, 1029, 1081, 1087, 1110, 1123, 1152], "ζ = 1": [-159, 151, 166, 173, 178, 215, 228, 241, 275, 279, 305, 326, 345, 368, 433, 447, 456, 504, 538, 542, 572, 602, 612, 654, 654, 674, 685, 739, 750, 811, 854, 869, 870, 969, 993, 996, 1031, 1053, 1087, 1111, 1132, 1162]}, "(0, ζ, 0)": {"ζ = 0": [0, 0, 0, 174, 183, 229, 240, 250, 262, 273, 329, 342, 348, 399, 419, 428, 445, 476, 524, 531, 586, 589, 621, 635, 639, 692, 703, 726, 800, 841, 846, 857, 925, 930, 944, 999, 1031, 1072, 1087, 1103, 1141, 1185], "ζ = 1/2*": [61, 151, 154, 163, 180, 225, 226, 235, 256, 258, 291, 320, 339, 372, 474, 482, 498, 504, 539, 546, 556, 581, 595, 609, 623, 636, 740, 756, 796, 818, 837, 867, 913, 957, 968, 1004, 1022, 1046, 1097, 1107, 1123, 1197], "ζ = 1": [-159, 151, 166, 173, 178, 215, 228, 241, 275, 279, 305, 326, 345, 368, 433, 447, 456, 504, 538, 542, 572, 602, 612, 654, 654, 674, 685, 739, 750, 811, 854, 869, 870, 969, 993, 996, 1031, 1053, 1087, 1111, 1132, 1162]}, "(0, 0, ζ)": {"ζ = 0": [0, 0, 0, 174, 183, 211, 240, 251, 270, 273, 329, 336, 351, 399, 418, 428, 445, 476, 524, 531, 586, 589, 621, 636, 639, 689, 703, 739, 769, 800, 841, 857, 927, 929, 932, 999, 1004, 1087, 1103, 1110, 1141, 1230], "ζ = 1/4*": [97, 99, 150, 168, 174, 216, 225, 243, 294, 302, 327, 330, 339, 395, 417, 439, 453, 498, 519, 538, 556, 593, 603, 622, 669, 691, 697, 748, 757, 772, 823, 848, 905, 906, 926, 972, 1039, 1109, 1113, 1121, 1169, 1231], "ζ = 1/2": [155, 155, 168, 168, 202, 202, 230, 230, 267, 267, 322, 322, 406, 406, 424, 424, 491, 491, 548, 548, 585, 585, 594, 594, 646, 646, 722, 722, 750, 750, 833, 833, 897, 897, 935, 935, 1087, 1087, 1125, 1125, 1218, 1218]}}, "density_of_states": {"bin_width_cm-1": 100, "percent_of_modes": [1, 11, 12, 8, 10, 12, 10, 7, 8, 7, 5, 9, 1], "percent_imaginary": 0.3}, "mean_frequency_cm-1": null, "zero_point_energy_meV_per_atom": null, "vibrational_entropy_J_per_K_mol_atoms": null, "isochoric_heat_capacity_J_per_K_mol_atoms": null}, "ground_state": {"method": "r²SCAN+U", "program": "our DFT code", "energy_above_hull_meV_per_atom": 70, "magnetic_order": "antiferromagnetic"}, "notes_on_the_results": {"notes": ["There are imaginary modes at 1 of the 6 wavevectors that were calculated. The lowest calculated mode is 159i cm⁻¹ at the zone-boundary point q = (1, 0, 0). It has 75% of its kinetic energy on O and 19% on B, and moves the atoms mostly along b. O moves furthest. So the crystal would distort at 0 K, unless zero-point motion prevents it. Heat can make such a structure stable, which harmonic phonons can't show.", "The sums over the modes don't count as values, since they need every mode to be real. With every imaginary mode, which is 0.3% of all, taken as a real one of the same size, the sums over the zone give a mean frequency of 599 cm⁻¹, a zero-point energy of 111.4 meV per atom, and at 298 K an entropy of 10.8 and a heat capacity of 13.7 J/(K·mol of atoms).", "The forces are those of its calculated antiferromagnetic order at 0 K.", "The remaining notes are on the crystal's structure and ground state.", "The lowest calculated mixture of competing phases rests on the fitted energy of Cr, with which that metal's compounds are usually off by 0.1 eV for each of its atoms, and seldom by over 0.3. Alloys and other metal-rich compounds of Cr are left out in r²SCAN+U, and one of them might lower the mixture."]}, "run_times": {"this_property": ["Our DFT code, r²SCAN+U single point, 98 runs (spin-polarised): from 13 s (14 atoms, 240 k-points) to 81 s (28 atoms, 120 k-points) on 16 vCPUs, summing to 53 min.", "Our DFT code, PBEsol+U single point, 4 runs (14 atoms, spin-polarised): from 8 s (48 k-points, light settings) to 14 s (75 k-points) on 4 vCPUs, summing to 42 s.", "Our DFT code, PBEsol+U single point (14 atoms, 324 k-points, spin-polarised): 14 s on 16 vCPUs (AMD EPYC).", "Our DFT code, PBEsol+U search for the lowest filling of the orbitals, 2 runs (14 atoms, 30 k-points, spin-polarised, light settings): 6 s each on 4 vCPUs (Intel Xeon).", "Our DFT code, PBEsol+U relaxation (14 atoms, 75 k-points, spin-polarised, 6 steps): 9 s on 16 vCPUs (Intel Xeon).", "Our DFT code, PBEsol+U single point with band energies, 2 runs (14 atoms, 324 k-points, spin-polarised): 14 s (bands at 31 k-points) and 16 s (bands at 140 k-points) on 16 vCPUs (AMD EPYC).", "Our DFT code, PBEsol+U DFPT permittivity and Born charges with their ground state (14 atoms, 126 k-points, further k-points of its own for the field's response, spin-polarised): 26 s on 16 vCPUs (AMD EPYC).", "phonopy, phonon spectrum and thermal properties from given force constants (14 atoms): 6 s on 4 vCPUs (AMD EPYC).", "phonopy, phonon density of states from given force constants (14 atoms): 3 s on 4 vCPUs (AMD EPYC).", "phonopy, phonon dispersion from given force constants (14 atoms): 2 s on 4 vCPUs (AMD EPYC).", "Together these used 15 vCPU-hours."]}}